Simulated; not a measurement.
{"formula": "Pd4Ag3Au", "space_group": "I4/mmm", "property": "orbital make-up of the electronic states", "method": {"name": "r²SCAN, with Löwdin's projections of the states", "program": "our DFT code", "known_error": "In our tests on 61 crystals, our DFT code and VASP agreed within 0.05 eV on a centre and 1 point on a share nine times in ten, but another choice of orbitals often changes a share by 10 to 60% of itself, and typically moves a centre by 0.1 eV, or by 0.3 for an early metal's d and 0.7 for a metal's p."}, "notes": ["Our DFT code projects the states on free atoms' orbitals, made orthogonal by Löwdin's method, and our own script averages over energy, so counts and shares are approximate.", "A shell's centre is the mean energy of the middle 80% of its filled states, over all its element's atoms, and its marks are the means around their 10% and 90% points. Its count includes its share of the bonds, so a formally empty shell has one too.", "Energies are from the Fermi level, and states are counted down to −12 eV. A shell may have gaps between its marks, so its centre is a mean and needn't be a level. Weight in a distant band can pull a mark far out, and the centre too.", "Densities of states are of both spins, and are converged to about 5%, except beside narrow peaks and in dips. Those at the Fermi level are averaged over about 0.1 eV, so beside a steep edge they take in its tail.", "The rest of the states lies in shells that aren't named, such as most elements' outer s, or in no orbital, as between the atoms. Most metals' empty p shells aren't projected on, so their neighbours' counts and shares take in part of that weight.", "These states are calculated without spin–orbit coupling, which would split Au 5d."], "values": {"filled_shells": {"Pd 4d": {"electrons_per_atom": 9.5, "centre_eV": -1.98, "lower_mark_eV": -4.5, "upper_mark_eV": -0.6}, "Ag 4d": {"electrons_per_atom": 9.8, "centre_eV": -4.27, "lower_mark_eV": -5.5, "upper_mark_eV": -2.1}, "Au 5d": {"electrons_per_atom": 9.7, "centre_eV": -3.99, "lower_mark_eV": -5.5, "upper_mark_eV": -1.4}}, "states_at_the_fermi_level_per_eV_per_atom": 0.42, "mean_states_per_eV_per_atom_in_ranges_from_the_fermi_level": {"−1.5 to 0 eV": 1.6, "−0.3 to 0 eV": 0.54, "0 to 0.3 eV": 0.38, "0 to 1.5 eV": 0.28}, "shares_at_the_fermi_level_percent": {"Pd 4d": 60, "Ag 4d": 6, "Au 5d": 4, "the rest": 30}, "states_at_the_fermi_level_per_eV_per_atom_of_its_element": {"Pd 4d": 0.5, "Ag 4d": 0.071, "Au 5d": 0.12}}, "structure": {"cell": {"a": 3.997, "c": 16.066}, "sites": [["Pd", "8g", 0, 0.5, 0.1251], ["Ag", "2a", 0, 0, 0], ["Ag", "4e", 0, 0, 0.25], ["Au", "2b", 0, 0, 0.5]], "relaxed_in": "r²SCAN", "starting_structure": "a calculated one from the Alexandria database"}, "ground_state": {"method": "r²SCAN", "program": "our DFT code", "energy_above_hull_meV_per_atom": 12, "magnetic_order": "none"}, "notes_on_the_results": {"notes": ["Within 1.5 eV of the Fermi level the density of states, per eV and atom and averaged over about 0.1 eV, is highest (2.11) at the lower end of that range. Within 1.5 eV of the Fermi level it is lowest (0.22) at +0.50 eV."]}, "run_times": {"this_property": ["Our DFT code, r²SCAN single point with density of states (8 atoms, 9×9×9 k-mesh, 17×17×17 k-mesh for the density of states): 21 s on 16 vCPUs (AMD EPYC)."]}}